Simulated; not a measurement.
{"material": "amorphous SiO₂/largely crystalline HfO₂ with an oxide layer of 75% Li and 25% Ga", "family": "dipole layers between amorphous silica and largely crystalline hafnia", "design": {"dopant": "Li", "codopant": "Ga", "share": 25}, "added_cations_1e14_per_cm2": {"Ga": 1.81, "Li": 5.44}, "method": "Learned potentials made this structure. NEP89 quenched the two films, and PET-MAD relaxed them, and then, with every mass set to 25 u, melted the middle of the stack at 5000 K, held it at 3200 K for 4.5 ps, cooled it to 1400 K in 9 ps and then to 100 K, and relaxed it. r²SCAN at 500 eV (PAW, Γ point, dipole correction) then relaxed it for up to 12 steps, towards 0.12 eV/Å. Atoms tagged 0 stayed where the potentials put them, and those tagged 2 moved as one body. The undoped stacks' and crystalline oxides' values were calculated beforehand in the DFT code, with the same PAW files. A threshold shift is the vacuum step of a blank, which is the same stack with a layer of HfO₂, less this stack's.", "check_against_measurements": "This method missed its check: for six elements, differences between mean shifts were 0.32 V off, where 0.25 was allowed and predicting no change gives 0.44. That supports a large change's direction, and not its size. The other quantities are unchecked. No measured shift was compared for Ga. No measured shift was compared for Li.", "limits": "There is no silicon channel, gate metal or fixed charge, and the layer was put at the interface by hand. The potentials have no explicit long-range electrostatics. PET-MAD's energies favour large dipoles more than r²SCAN's do, so it probably exaggerates differences between layers. The slab's free faces can set its gap. The melt's height is fixed by an assumed volume for each oxide, which the added thickness mostly repeats.", "note": "This is one small glass. Its step scatters from glass to glass by 0.6 to 1.2 V, depending on the layer, so only the mean of many is a prediction. A state's shares are as the DFT code divides it among the atoms, and another division would give other shares.", "zero_of_the_shifts": "The blank only adds HfO₂ to HfO₂, which should shift nothing, yet its vacuum step lies 0.26 ± 0.05 V from that of the stack with no layer, for an unknown cause. So the zero of these shifts is unsure by about that much, and those from the blank were mostly more negative than the measured ones.", "threshold_shift_of_all_cells_V": {"mean": -0.715, "standard_error": 0.075, "cells": 126, "mean_from_the_stack_with_no_layer": -0.449}, "r2SCAN": {"vacuum_step_hafnia_less_silica_eV": -0.683, "slab_gap_eV": 4.225, "highest_filled_state_shares": {"O": 0.93, "Si": 0.0, "Hf": 0.03, "Li": 0.03, "Ga": 0.01}, "lowest_empty_state_shares": {"O": 0.48, "Si": 0.0, "Hf": 0.52, "Li": 0.0, "Ga": 0.0}, "threshold_shift_V": -0.407, "largest_force_left_eV_per_angstrom": 0.085, "dopants": {"Ga": {"effective_coordination_number": 4.41, "oxygen_bond_angstrom": 1.894, "share_of_its_oxygens_on_Si": 0.33, "share_of_its_oxygens_on_Hf": 0.78}, "Li": {"effective_coordination_number": 3.09, "oxygen_bond_angstrom": 1.989, "share_of_its_oxygens_on_Si": 0.47, "share_of_its_oxygens_on_Hf": 0.58}}, "Si_O_Si_bridges": 42, "oxygens_on_one_Si": 12, "O_O_bonds": 0}, "structure_from_the_learned_potentials": {"cell_angstrom": [10.5, 10.5, 28.0], "elements": "O O O Si O O Si Si O O O O O O Si O O Si Si O O O Si O O Si Si Si Si O O O Si Si O O O O O O O O O Si O Si O O O O O O Si Si Si O Si O Si O Si O O Si O Si Si O O O O O O O Hf Hf O O O Hf O O O Hf O Hf Hf O O O O Hf O Hf O O Hf O Hf O Hf O O Hf O Hf O O O O O O Hf O O O O Hf Hf Hf O O O O O Hf O Hf O O O Hf Hf Hf O O Hf O Hf O O O O O Li O Ga O Li Li Li O O Li O O Li Ga", "tags": "01010100010011000111100111110000001010000111001100110011100000001111001121211112211112222111111121111222212212222111221122211112121121122122112111111111111111", "positions_angstrom": [[1.491, 1.993, 8.985], [2.306, 4.31, 10.382], [9.067, 2.102, 5.48], [2.629, 7.304, 12.077], [9.126, 8.83, 7.637], [7.259, 6.866, 14.534], [10.117, 4.784, 8.361], [3.852, 3.66, 6.648], [1.049, 8.034, 7.704], [5.092, 0.085, 11.048], [8.272, 7.332, 5.637], [5.706, 0.946, 8.206], [7.14, 2.046, 10.057], [0.297, 10.147, 9.088], [5.2, 6.271, 7.263], [8.322, 10.027, 5.442], [3.523, 3.583, 8.208], [1.065, 0.746, 9.938], [8.104, 5.562, 15.011], [1.177, 6.566, 11.828], [5.515, 8.307, 10.079], [2.605, 4.09, 5.736], [10.39, 8.672, 8.64], [7.716, 4.148, 14.319], [9.182, 6.229, 11.857], [7.25, 2.611, 11.577], [6.266, 9.475, 10.894], [9.263, 4.693, 11.382], [1.323, 4.971, 6.111], [8.034, 4.657, 5.833], [4.728, 7.453, 6.257], [4.507, 6.543, 8.71], [7.152, 0.854, 8.958], [3.943, 8.838, 6.553], [2.999, 7.622, 10.476], [4.949, 4.838, 6.559], [10.031, 4.703, 9.939], [9.481, 3.463, 7.657], [6.614, 1.457, 5.761], [8.233, 0.871, 7.738], [0.058, 4.29, 5.371], [7.376, 10.022, 9.838], [7.885, 5.356, 16.607], [4.133, 7.974, 9.378], [1.112, 4.947, 7.739], [1.286, 8.006, 6.091], [0.069, 1.369, 11.031], [3.732, 2.258, 10.546], [4.82, 10.1, 6.126], [6.773, 6.34, 7.524], [7.778, 4.127, 11.299], [10.18, 7.7, 9.904], [9.26, 3.594, 6.04], [5.319, 1.043, 6.616], [2.701, 3.046, 9.509], [3.463, 0.801, 12.885], [3.685, 0.811, 11.294], [9.29, 6.03, 7.722], [9.034, 8.709, 6.012], [0.013, 8.662, 5.363], [8.076, 6.075, 6.64], [2.578, 8.879, 5.703], [1.52, 6.485, 5.614], [8.101, 0.973, 6.116], [6.876, 8.993, 12.267], [10.024, 2.0, 12.408], [10.281, 7.373, 11.497], [10.281, 8.711, 12.332], [3.565, 8.89, 8.132], [4.25, 2.17, 6.22], [2.4, 0.076, 10.588], [8.406, 1.79, 12.417], [6.812, 5.554, 21.93], [7.195, 4.028, 18.759], [4.1, 5.791, 22.03], [4.216, 8.107, 18.472], [9.562, 3.515, 17.995], [2.225, 5.568, 15.485], [1.621, 0.543, 18.403], [4.217, 1.888, 22.07], [8.124, 0.439, 22.072], [4.347, 1.978, 15.5], [2.284, 10.406, 14.941], [7.601, 8.856, 18.111], [1.308, 2.693, 15.936], [6.882, 7.481, 21.244], [1.318, 3.747, 20.461], [5.178, 7.504, 22.463], [10.398, 3.671, 22.05], [6.18, 7.61, 18.288], [3.259, 9.436, 19.906], [6.986, 8.804, 14.253], [2.468, 3.442, 13.287], [0.62, 2.11, 17.688], [8.2, 1.565, 19.783], [5.079, 4.671, 14.879], [9.474, 9.261, 21.866], [9.442, 1.065, 17.184], [0.393, 9.615, 14.001], [9.014, 7.612, 17.53], [7.963, 2.229, 17.906], [7.94, 8.239, 22.637], [8.227, 6.364, 20.099], [9.09, 5.29, 21.624], [5.607, 2.137, 20.637], [2.226, 5.561, 17.496], [2.631, 2.297, 20.988], [4.81, 5.578, 20.216], [0.318, 1.249, 13.605], [2.246, 5.203, 21.467], [2.895, 0.18, 22.23], [8.399, 9.194, 20.155], [6.302, 4.059, 20.482], [7.085, 9.522, 16.277], [2.347, 7.002, 18.972], [0.732, 8.516, 15.637], [10.173, 6.95, 22.11], [4.09, 9.117, 21.7], [4.003, 6.275, 14.862], [5.468, 0.393, 16.418], [4.547, 3.838, 22.545], [5.408, 0.198, 22.19], [7.935, 3.478, 21.528], [9.705, 5.922, 14.823], [6.588, 0.36, 18.361], [8.896, 5.466, 18.268], [1.927, 3.812, 18.503], [9.301, 1.982, 21.407], [3.548, 6.213, 12.801], [0.122, 0.533, 22.017], [4.75, 8.111, 14.46], [2.527, 1.982, 14.517], [6.744, 0.298, 20.564], [6.044, 3.054, 14.549], [0.277, 5.874, 17.363], [2.793, 7.531, 21.926], [1.604, 0.401, 20.496], [6.906, 1.978, 16.149], [1.21, 7.008, 20.718], [5.715, 8.952, 20.297], [0.273, 2.032, 19.933], [10.468, 5.338, 20.01], [0.752, 8.977, 20.833], [3.921, 6.692, 16.987], [2.104, 9.858, 16.807], [2.437, 8.658, 12.952], [3.765, 9.655, 13.986], [8.909, 9.607, 14.408], [2.394, 5.824, 9.384], [0.803, 4.502, 14.869], [8.54, 0.362, 15.706], [5.561, 10.414, 14.47], [4.119, 9.605, 17.2], [3.772, 3.875, 11.991], [10.196, 3.674, 12.311], [5.949, 2.682, 12.541], [1.528, 4.503, 12.075], [10.2, 7.155, 16.122]]}, "structure_after_r2SCAN": {"cell_angstrom": [10.5, 10.5, 28.0], "elements": "O O O Si O O Si Si O O O O O O Si O O Si Si O O O Si O O Si Si Si Si O O O Si Si O O O O O O O O O Si O Si O O O O O O Si Si Si O Si O Si O Si O O Si O Si Si O O O O O O O Hf Hf O O O Hf O O O Hf O Hf Hf O O O O Hf O Hf O O Hf O Hf O Hf O O Hf O Hf O O O O O O Hf O O O O Hf Hf Hf O O O O O Hf O Hf O O O Hf Hf Hf O O Hf O Hf O O O O O Li O Ga O Li Li Li O O Li O O Li Ga", "tags": "01010100010011000111100111110000001010000111001100110011100000001111001121211112211112222111111121111222212212222111221122211112121121122122112111111111111111", "positions_angstrom": [[1.491, 1.993, 8.985], [2.289, 4.347, 10.343], [9.067, 2.102, 5.48], [2.608, 7.386, 12.065], [9.126, 8.83, 7.637], [7.212, 7.047, 14.46], [10.117, 4.784, 8.361], [3.852, 3.66, 6.648], [1.049, 8.034, 7.704], [5.037, 0.103, 11.014], [8.272, 7.332, 5.637], [5.706, 0.946, 8.206], [7.127, 2.067, 10.028], [0.277, 10.157, 9.085], [5.2, 6.271, 7.263], [8.322, 10.027, 5.442], [3.523, 3.583, 8.208], [1.018, 0.772, 9.942], [8.055, 5.731, 14.896], [1.154, 6.632, 11.861], [5.49, 8.307, 10.1], [2.605, 4.09, 5.736], [10.39, 8.672, 8.64], [7.652, 4.336, 14.172], [9.143, 6.293, 11.83], [7.196, 2.7, 11.523], [6.224, 9.508, 10.883], [9.216, 4.762, 11.349], [1.323, 4.971, 6.111], [8.034, 4.657, 5.833], [4.728, 7.453, 6.257], [4.507, 6.543, 8.71], [7.152, 0.854, 8.958], [3.943, 8.838, 6.553], [2.954, 7.642, 10.444], [4.949, 4.838, 6.559], [10.032, 4.743, 9.935], [9.481, 3.463, 7.657], [6.614, 1.457, 5.761], [8.233, 0.871, 7.738], [0.058, 4.29, 5.371], [7.351, 10.022, 9.828], [7.834, 5.515, 16.487], [4.12, 7.974, 9.38], [1.112, 4.947, 7.739], [1.286, 8.006, 6.091], [-0.01, 1.424, 10.993], [3.721, 2.287, 10.505], [4.82, 10.1, 6.126], [6.773, 6.34, 7.524], [7.739, 4.199, 11.19], [10.181, 7.711, 9.901], [9.26, 3.594, 6.04], [5.319, 1.043, 6.616], [2.68, 3.064, 9.494], [3.425, 0.928, 12.855], [3.649, 0.862, 11.274], [9.29, 6.03, 7.722], [9.034, 8.709, 6.012], [0.013, 8.662, 5.363], [8.076, 6.075, 6.64], [2.578, 8.879, 5.703], [1.52, 6.485, 5.614], [8.101, 0.973, 6.116], [6.848, 9.092, 12.261], [9.957, 2.087, 12.366], [10.258, 7.43, 11.504], [10.241, 8.786, 12.308], [3.565, 8.89, 8.132], [4.25, 2.17, 6.22], [2.344, 0.118, 10.616], [8.337, 1.894, 12.397], [6.707, 5.856, 21.831], [7.09, 4.305, 18.666], [3.995, 6.093, 21.931], [4.138, 8.354, 18.404], [9.477, 3.784, 17.939], [2.168, 5.79, 15.402], [1.529, 0.833, 18.306], [4.112, 2.19, 21.97], [8.019, 0.741, 21.973], [4.278, 2.184, 15.436], [2.227, 10.568, 14.895], [7.539, 9.123, 18.035], [1.232, 2.927, 15.835], [6.776, 7.783, 21.144], [1.213, 4.049, 20.362], [5.073, 7.806, 22.364], [10.293, 3.973, 21.95], [6.115, 7.884, 18.218], [3.156, 9.718, 19.807], [6.921, 8.981, 14.242], [2.447, 3.567, 13.203], [0.526, 2.396, 17.597], [8.102, 1.858, 19.684], [5.054, 4.861, 14.885], [9.369, 9.563, 21.766], [9.359, 1.351, 17.087], [0.337, 9.747, 13.956], [8.896, 7.84, 17.407], [7.88, 2.508, 17.807], [7.836, 8.541, 22.537], [8.122, 6.666, 20.0], [8.985, 5.592, 21.524], [5.502, 2.439, 20.537], [2.129, 5.83, 17.408], [2.526, 2.599, 20.889], [4.705, 5.88, 20.116], [0.268, 1.376, 13.567], [2.141, 5.505, 21.368], [2.79, 0.482, 22.13], [8.294, 9.496, 20.056], [6.197, 4.361, 20.382], [7.034, 9.785, 16.208], [2.225, 7.291, 18.866], [0.694, 8.668, 15.578], [10.068, 7.252, 22.01], [3.984, 9.42, 21.6], [3.976, 6.456, 14.84], [5.397, 0.629, 16.349], [4.442, 4.14, 22.445], [5.303, 0.5, 22.09], [7.83, 3.78, 21.429], [9.652, 6.104, 14.71], [6.493, 0.641, 18.266], [8.786, 5.726, 18.18], [1.845, 4.091, 18.411], [9.196, 2.285, 21.307], [3.568, 6.325, 12.77], [0.017, 0.835, 21.918], [4.735, 8.281, 14.434], [2.462, 2.144, 14.464], [6.639, 0.6, 20.465], [5.987, 3.253, 14.466], [0.179, 6.102, 17.272], [2.688, 7.833, 21.826], [1.498, 0.703, 20.397], [6.847, 2.209, 16.037], [1.105, 7.31, 20.619], [5.61, 9.254, 20.197], [0.175, 2.328, 19.836], [10.355, 5.632, 19.909], [0.647, 9.279, 20.733], [3.86, 6.919, 16.931], [2.04, 10.094, 16.781], [2.428, 8.756, 12.911], [3.713, 9.8, 13.967], [8.876, 9.771, 14.372], [2.4, 5.853, 9.354], [0.755, 4.702, 14.776], [8.484, 0.623, 15.605], [5.493, 10.6, 14.409], [4.055, 9.829, 17.119], [3.766, 3.995, 11.931], [10.14, 3.752, 12.286], [5.88, 2.827, 12.453], [1.48, 4.58, 12.008], [10.093, 7.348, 16.016]]}, "run_times": ["melt and quench of 2 cells with the learned potential PET-MAD, 64 runs (158 atoms): 2,067 to 6,569 s each on 4 vCPUs (AMD EPYC, Intel Xeon).", "r²SCAN relaxation, 126 runs (158 atoms): 96 to 869 s each on 16 vCPUs (AMD EPYC, Intel Xeon).", "HSE06 single point, 4 runs (158 atoms): 362 to 880 s each on 16 vCPUs (AMD EPYC, Intel Xeon)."]}